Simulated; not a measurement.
{"formula": "Ba2CaAl2Ge2", "space_group": "Immm", "property": "Bader charges", "method": {"name": "r²SCAN, with Bader's analysis of the density", "program": "our DFT code", "known_error": "In our tests on over 100 crystals, our DFT code's and VASP's mean charges of an element differed by 0.01 e in the median, and by about 0.3 e at most, in perchlorates, where our DFT code's match a calculation with all the electrons."}, "notes": ["A Bader charge is not an oxidation state: in a salt it's usually smaller, and in an alloy it also counts how the atoms share the space.", "Our own script averages the atoms' charges, and gives any maximum of the density on a bond between two like atoms of a non-metal or metalloid to those atoms.", "Electrons between the atoms, as in an electride, count as an atom's unless the density has a maximum there."], "caution": "Some of these results are doubtful; see the notes after them.", "structure": {"cell": {"a": 4.256, "b": 4.875, "c": 20.006}, "sites": [["Ba", "4i", 0, 0, 0.183], ["Ca", "2b", 0, 0.5, 0.5], ["Al", "4j", 0.5, 0, 0.4378], ["Ge", "4i", 0, 0, 0.3689]], "relaxed_in": "r²SCAN", "starting_structure": "a calculated one from the Open Quantum Materials Database"}, "values": {"mean_charges_e": {"Ba": 1.11, "Ca": 1.4, "Al": null, "Ge": -2.19}, "mean_basin_volumes_Å3": {"Ba": 31.5, "Ca": 16.7, "Al": 19.2, "Ge": 42.1}, "electrons_outside_the_atoms_per_formula_unit": null}, "ground_state": {"method": "r²SCAN", "program": "our DFT code", "energy_above_hull_meV_per_atom": 33, "magnetic_order": "none"}, "notes_on_the_results": {"notes": ["The density has maxima away from the nuclei, whose 0.72 electrons per formula unit belong to no atom.", "Some are so faint that a small change of the density could remove them. Al has +0.74 e with them and about +0.38 without, so its charge is not settled.", "The basins leave out 3% of the cell, where the density is under 0.001 electrons per bohr³ or belongs to no atom."]}, "run_times": {"this_property": ["Our DFT code, r²SCAN single point with Bader charges (7 atoms, 480 k-points): 18 s on 4 vCPUs (AMD EPYC)."]}}